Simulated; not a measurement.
{"material": "amorphous Mg₀.₆Ta₀.₄O₁.₆ on 4H-SiC", "family": "amorphous insulators on GaN and silicon carbide", "design": {"channel": "4H-SiC", "host": "Mg", "guest": "Ta", "share": 0.4, "nitrogen": 0}, "what": "one periodic stack of amorphous Mg₀.₆Ta₀.₄O₁.₆ and 4H-SiC(0001), with two interfaces", "formula": "Mg24Ta16C120H24O76Si120", "method": "Quenched from the melt with the learned potential PET-MAD, and partly relaxed in r²SCAN with the channel's inner planes held. The barriers use this stack's line-up, HSE06 edges for the channel, and dielectric-dependent PBE0 edges for the vibrating glass. The channel is two mirrored halves, whose backs are capped with hydrogen and face each other across a gap.", "check_against_measurements": {"summary": "Barriers for holes were compared with 18 photoemission values from three groups, mostly of simple oxides on GaN. A change of insulator within one group's values was 0.63 eV off, against 1.03 eV for predicting no change, but among the metal oxides alone it was hardly better than predicting no change. Barriers for electrons failed the same check (1.6 eV off, no better than no change), and oxynitrides, the interface's own dipole and the other properties are unchecked.", "properties": {"barrier for holes": {"bar": "missed, with an error in a change of 0.63 eV, where 0.5 was allowed and predicting no change gives 1.03", "least_change_taken_as_resolved": "0.65 eV"}}, "failed": {"barrier for electrons": "an error in a change of 1.63 eV, against a bar of 0.50 and 1.60 for predicting no change"}}, "known_limit": "Against 12 measured cases on GaN and SiC, ten of this method's conduction edges were within about 0.8 eV, as often high as low. MgO's was about 3 eV too low, and that of an oxide of Al and Ti 1.5 eV too high. So a change in the barrier for electrons between insulators was no better than predicting none.", "caveats": ["By our own rule, a cell is partly crystallised if its cations' strongest Bragg peak is over half a perfect crystal's. Glassy ones have 0.15 to 0.4 of it, and some lie between.", "The hybrid's gaps of these glasses can miss those of real films by about 2 eV either way. Silica's is 9.9 eV against a measured 8.9 (Afanas'ev and Stesmans, 2000), and MgO's barriers on GaN are 2.3 eV for holes and 0.1 for electrons, against a measured 1.2 and 2.8 (Supardan and colleagues, 2019)."], "why_null": "On GaN, this method put the conduction edge about 3 eV too low for MgO, and 1.5 eV too high for an oxide of Al and Ti, so it gives no barrier for electrons for insulators like those.", "quench_ps": 13.8, "partly_crystallised": false, "strongest_bragg_peak_of_the_cations": 0.494, "barriers_ev": {"electrons": null, "holes": 2.321}, "r2scan_gap_at_one_k_point_ev": 2.976, "largest_force_left_ev_angstrom": 0.099, "structure_from_learned_potential": {"lattice_angstrom": [[9.228, 5.328, 0.0], [-9.228, 5.328, 0.0], [0.0, 0.0, 45.795]], "sites_fractional": [["Si", 0.0019, 0.5017, 0.5979], ["Si", 0.1683, 0.8327, 0.5983], ["Si", 0.0038, 0.0044, 0.5986], ["Si", 0.1653, 0.3323, 0.5987], ["Si", 0.3322, 0.6662, 0.5985], ["Si", 0.3326, 0.1671, 0.5986], ["Si", 0.5011, 0.5025, 0.5984], ["Si", 0.6662, 0.8339, 0.5986], ["Si", 0.5011, 0.0011, 0.5988], ["Si", 0.6659, 0.335, 0.5977], ["Si", 0.8334, 0.6689, 0.597], ["Si", 0.8359, 0.1707, 0.5987], ["C", 0.1674, 0.667, 0.5843], ["C", 0.3342, 0.0009, 0.5851], ["C", 0.1686, 0.1691, 0.5842], ["C", 0.3332, 0.5002, 0.5852], ["C", 0.4995, 0.8337, 0.5853], ["C", 0.4992, 0.3348, 0.5849], ["C", 0.6666, 0.6683, 0.5843], ["C", 0.8338, 0.0011, 0.5856], ["C", 0.6668, 0.1677, 0.5848], ["C", 0.8344, 0.5014, 0.5846], ["C", 0.0019, 0.8352, 0.5852], ["C", 0.0016, 0.3355, 0.5845], ["Si", 0.1669, 0.6666, 0.5432], ["Si", 0.3335, 0.0002, 0.5436], ["Si", 0.167, 0.1673, 0.5433], ["Si", 0.3331, 0.4998, 0.5436], ["Si", 0.4999, 0.8334, 0.5436], ["Si", 0.4995, 0.3334, 0.5435], ["Si", 0.6664, 0.667, 0.5432], ["Si", 0.8333, 0.0001, 0.5438], ["Si", 0.6665, 0.1666, 0.5435], ["Si", 0.8336, 0.5001, 0.5433], ["Si", 0.0005, 0.8339, 0.5435], ["Si", 0.0003, 0.3337, 0.5434], ["C", 0.1667, 0.5, 0.5298], ["C", 0.3333, 0.8333, 0.5298], ["C", 0.1667, 1.0, 0.5298], ["C", 0.3333, 0.3333, 0.5298], ["C", 0.5, 0.6667, 0.5298], ["C", 0.5, 0.1667, 0.5298], ["C", 0.6667, 0.5, 0.5298], ["C", 0.8333, 0.8333, 0.5298], ["C", 0.6667, 1.0, 0.5298], ["C", 0.8333, 0.3333, 0.5298], ["C", 0.0, 0.6667, 0.5298], ["C", 0.0, 0.1667, 0.5298], ["Si", 0.1667, 0.5, 0.4884], ["Si", 0.3333, 0.8333, 0.4884], ["Si", 0.1667, 1.0, 0.4884], ["Si", 0.3333, 0.3333, 0.4884], ["Si", 0.5, 0.6667, 0.4884], ["Si", 0.5, 0.1667, 0.4884], ["Si", 0.6667, 0.5, 0.4884], ["Si", 0.8333, 0.8333, 0.4884], ["Si", 0.6667, 1.0, 0.4884], ["Si", 0.8333, 0.3333, 0.4884], ["Si", 0.0, 0.6667, 0.4884], ["Si", 0.0, 0.1667, 0.4884], ["C", 0.1667, 0.6667, 0.4747], ["C", 0.3333, 0.0, 0.4747], ["C", 0.1667, 0.1667, 0.4747], ["C", 0.3333, 0.5, 0.4747], ["C", 0.5, 0.8333, 0.4747], ["C", 0.5, 0.3333, 0.4747], ["C", 0.6667, 0.6667, 0.4747], ["C", 0.8333, 0.0, 0.4747], ["C", 0.6667, 0.1667, 0.4747], ["C", 0.8333, 0.5, 0.4747], ["C", 0.0, 0.8333, 0.4747], ["C", 0.0, 0.3333, 0.4747], ["Si", 0.1667, 0.6667, 0.4335], ["Si", 0.3333, 0.0, 0.4335], ["Si", 0.1667, 0.1667, 0.4335], ["Si", 0.3333, 0.5, 0.4335], ["Si", 0.5, 0.8333, 0.4335], ["Si", 0.5, 0.3333, 0.4335], ["Si", 0.6667, 0.6667, 0.4335], ["Si", 0.8333, 0.0, 0.4335], ["Si", 0.6667, 0.1667, 0.4335], ["Si", 0.8333, 0.5, 0.4335], ["Si", 0.0, 0.8333, 0.4335], ["Si", 0.0, 0.3333, 0.4335], ["C", 1.0, 0.5, 0.4198], ["C", 0.1667, 0.8333, 0.4198], ["C", 0.0, 0.0, 0.4198], ["C", 0.1667, 0.3333, 0.4198], ["C", 0.3333, 0.6667, 0.4198], ["C", 0.3333, 0.1667, 0.4198], ["C", 0.5, 0.5, 0.4198], ["C", 0.6667, 0.8333, 0.4198], ["C", 0.5, 1.0, 0.4198], ["C", 0.6667, 0.3333, 0.4198], ["C", 0.8333, 0.6667, 0.4198], ["C", 0.8333, 0.1667, 0.4198], ["Si", 1.0, 0.5, 0.3785], ["Si", 0.1667, 0.8333, 0.3785], ["Si", 0.0, 0.0, 0.3785], ["Si", 0.1667, 0.3333, 0.3785], ["Si", 0.3333, 0.6667, 0.3785], ["Si", 0.3333, 0.1667, 0.3785], ["Si", 0.5, 0.5, 0.3785], ["Si", 0.6667, 0.8333, 0.3785], ["Si", 0.5, 1.0, 0.3785], ["Si", 0.6667, 0.3333, 0.3785], ["Si", 0.8333, 0.6667, 0.3785], ["Si", 0.8333, 0.1667, 0.3785], ["C", 0.1667, 0.6667, 0.3647], ["C", 0.3333, 0.0, 0.3647], ["C", 0.1667, 0.1667, 0.3647], ["C", 0.3333, 0.5, 0.3647], ["C", 0.5, 0.8333, 0.3647], ["C", 0.5, 0.3333, 0.3647], ["C", 0.6667, 0.6667, 0.3647], ["C", 0.8333, 0.0, 0.3647], ["C", 0.6667, 0.1667, 0.3647], ["C", 0.8333, 0.5, 0.3647], ["C", 0.0, 0.8333, 0.3647], ["C", 0.0, 0.3333, 0.3647], ["H", 0.1667, 0.6667, 0.3413], ["H", 0.3333, 0.0, 0.3413], ["H", 0.1667, 0.1667, 0.3413], ["H", 0.3333, 0.5, 0.3413], ["H", 0.5, 0.8333, 0.3413], ["H", 0.5, 0.3333, 0.3413], ["H", 0.6667, 0.6667, 0.3413], ["H", 0.8333, 0.0, 0.3413], ["H", 0.6667, 0.1667, 0.3413], ["H", 0.8333, 0.5, 0.3413], ["H", 0.0, 0.8333, 0.3413], ["H", 0.0, 0.3333, 0.3413], ["Si", 0.9984, 0.4998, 0.0002], ["Si", 0.1641, 0.8316, 0.9998], ["Si", 0.0023, 0.0051, 0.0], ["Si", 0.162, 0.337, 0.9995], ["Si", 0.3378, 0.6697, 0.0002], ["Si", 0.3327, 0.1701, 0.9991], ["Si", 0.5026, 0.5022, 0.9987], ["Si", 0.6655, 0.8335, 0.0002], ["Si", 0.5011, 0.0009, 0.0005], ["Si", 0.663, 0.3326, 0.998], ["Si", 0.8321, 0.6694, 0.9997], ["Si", 0.8312, 0.1698, 0.0012], ["C", 0.1673, 0.6668, 0.0133], ["C", 0.332, 0.0008, 0.0126], ["C", 0.1676, 0.1716, 0.0135], ["C", 0.3343, 0.501, 0.0126], ["C", 0.5016, 0.8355, 0.0144], ["C", 0.4985, 0.335, 0.0132], ["C", 0.6663, 0.668, 0.0136], ["C", 0.8325, 0.0013, 0.0131], ["C", 0.6643, 0.1677, 0.014], ["C", 0.8319, 0.5016, 0.0125], ["C", 0.9997, 0.8348, 0.0134], ["C", 0.9979, 0.3353, 0.0147], ["Si", 0.1667, 0.6666, 0.0548], ["Si", 0.3331, 0.0004, 0.0546], ["Si", 0.1672, 0.1679, 0.0547], ["Si", 0.3336, 0.4997, 0.0545], ["Si", 0.5004, 0.8338, 0.0553], ["Si", 0.4996, 0.3337, 0.0545], ["Si", 0.6665, 0.6666, 0.0549], ["Si", 0.8331, 0.0001, 0.0548], ["Si", 0.666, 0.1671, 0.055], ["Si", 0.8328, 0.5001, 0.0544], ["Si", 0.9999, 0.8334, 0.0548], ["Si", 0.9998, 0.3338, 0.0554], ["C", 0.1667, 0.5, 0.0686], ["C", 0.3333, 0.8333, 0.0686], ["C", 0.1667, 1.0, 0.0686], ["C", 0.3333, 0.3333, 0.0686], ["C", 0.5, 0.6667, 0.0686], ["C", 0.5, 0.1667, 0.0686], ["C", 0.6667, 0.5, 0.0686], ["C", 0.8333, 0.8333, 0.0686], ["C", 0.6667, 1.0, 0.0686], ["C", 0.8333, 0.3333, 0.0686], ["C", 0.0, 0.6667, 0.0686], ["C", 0.0, 0.1667, 0.0686], ["Si", 0.1667, 0.5, 0.11], ["Si", 0.3333, 0.8333, 0.11], ["Si", 0.1667, 1.0, 0.11], ["Si", 0.3333, 0.3333, 0.11], ["Si", 0.5, 0.6667, 0.11], ["Si", 0.5, 0.1667, 0.11], ["Si", 0.6667, 0.5, 0.11], ["Si", 0.8333, 0.8333, 0.11], ["Si", 0.6667, 1.0, 0.11], ["Si", 0.8333, 0.3333, 0.11], ["Si", 0.0, 0.6667, 0.11], ["Si", 0.0, 0.1667, 0.11], ["C", 0.1667, 0.6667, 0.1237], ["C", 0.3333, 0.0, 0.1237], ["C", 0.1667, 0.1667, 0.1237], ["C", 0.3333, 0.5, 0.1237], ["C", 0.5, 0.8333, 0.1237], ["C", 0.5, 0.3333, 0.1237], ["C", 0.6667, 0.6667, 0.1237], ["C", 0.8333, 0.0, 0.1237], ["C", 0.6667, 0.1667, 0.1237], ["C", 0.8333, 0.5, 0.1237], ["C", 0.0, 0.8333, 0.1237], ["C", 0.0, 0.3333, 0.1237], ["Si", 0.1667, 0.6667, 0.165], ["Si", 0.3333, 0.0, 0.165], ["Si", 0.1667, 0.1667, 0.165], ["Si", 0.3333, 0.5, 0.165], ["Si", 0.5, 0.8333, 0.165], ["Si", 0.5, 0.3333, 0.165], ["Si", 0.6667, 0.6667, 0.165], ["Si", 0.8333, 0.0, 0.165], ["Si", 0.6667, 0.1667, 0.165], ["Si", 0.8333, 0.5, 0.165], ["Si", 0.0, 0.8333, 0.165], ["Si", 0.0, 0.3333, 0.165], ["C", 1.0, 0.5, 0.1786], ["C", 0.1667, 0.8333, 0.1786], ["C", 0.0, 0.0, 0.1786], ["C", 0.1667, 0.3333, 0.1786], ["C", 0.3333, 0.6667, 0.1786], ["C", 0.3333, 0.1667, 0.1786], ["C", 0.5, 0.5, 0.1786], ["C", 0.6667, 0.8333, 0.1786], ["C", 0.5, 1.0, 0.1786], ["C", 0.6667, 0.3333, 0.1786], ["C", 0.8333, 0.6667, 0.1786], ["C", 0.8333, 0.1667, 0.1786], ["Si", 1.0, 0.5, 0.2199], ["Si", 0.1667, 0.8333, 0.2199], ["Si", 0.0, 0.0, 0.2199], ["Si", 0.1667, 0.3333, 0.2199], ["Si", 0.3333, 0.6667, 0.2199], ["Si", 0.3333, 0.1667, 0.2199], ["Si", 0.5, 0.5, 0.2199], ["Si", 0.6667, 0.8333, 0.2199], ["Si", 0.5, 1.0, 0.2199], ["Si", 0.6667, 0.3333, 0.2199], ["Si", 0.8333, 0.6667, 0.2199], ["Si", 0.8333, 0.1667, 0.2199], ["C", 0.1667, 0.6667, 0.2337], ["C", 0.3333, 0.0, 0.2337], ["C", 0.1667, 0.1667, 0.2337], ["C", 0.3333, 0.5, 0.2337], ["C", 0.5, 0.8333, 0.2337], ["C", 0.5, 0.3333, 0.2337], ["C", 0.6667, 0.6667, 0.2337], ["C", 0.8333, 0.0, 0.2337], ["C", 0.6667, 0.1667, 0.2337], ["C", 0.8333, 0.5, 0.2337], ["C", 0.0, 0.8333, 0.2337], ["C", 0.0, 0.3333, 0.2337], ["H", 0.1667, 0.6667, 0.2571], ["H", 0.3333, 0.0, 0.2571], ["H", 0.1667, 0.1667, 0.2571], ["H", 0.3333, 0.5, 0.2571], ["H", 0.5, 0.8333, 0.2571], ["H", 0.5, 0.3333, 0.2571], ["H", 0.6667, 0.6667, 0.2571], ["H", 0.8333, 0.0, 0.2571], ["H", 0.6667, 0.1667, 0.2571], ["H", 0.8333, 0.5, 0.2571], ["H", 0.0, 0.8333, 0.2571], ["H", 0.0, 0.3333, 0.2571], ["Ta", 0.7047, 0.6516, 0.8221], ["O", 0.6469, 0.9856, 0.9095], ["O", 0.3302, 0.1689, 0.9627], ["O", 0.5061, 0.5105, 0.6346], ["Mg", 0.374, 0.0495, 0.7667], ["Mg", 0.3263, 0.5161, 0.8241], ["O", 0.1387, 0.3609, 0.8514], ["O", 0.4974, 0.9872, 0.9642], ["Ta", 0.4998, 0.282, 0.8287], ["O", 0.5745, 0.5577, 0.7461], ["O", 0.1206, 0.4936, 0.9142], ["O", 0.4941, 0.173, 0.7984], ["O", 0.0964, 0.1419, 0.7955], ["O", 0.5064, 0.1732, 0.6817], ["Mg", 0.7845, 0.4808, 0.8825], ["O", 0.0573, 0.0706, 0.8705], ["O", 0.8785, 0.3397, 0.8012], ["O", 0.6761, 0.5196, 0.6794], ["O", 0.3319, 0.1648, 0.6346], ["Mg", 0.1811, 0.6583, 0.9436], ["O", 0.8163, 0.3337, 0.9115], ["O", 0.0046, 0.4966, 0.9638], ["O", 0.6766, 0.0464, 0.6895], ["O", 0.3505, 0.2164, 0.754], ["Ta", 0.1381, 0.5049, 0.873], ["O", 0.1951, 0.5406, 0.7986], ["O", 0.82, 0.3415, 0.6846], ["Mg", 0.8662, 0.4963, 0.7178], ["O", 0.5064, 0.0031, 0.635], ["Mg", 0.5078, 0.331, 0.9385], ["Ta", 0.1506, 0.1524, 0.7575], ["O", 0.8327, 0.8374, 0.916], ["O", 0.1703, 0.0068, 0.6834], ["O", 0.9673, 0.4977, 0.861], ["O", 0.3324, 0.1278, 0.8508], ["O", 0.4527, 0.141, 0.9075], ["Mg", 0.8364, 0.3008, 0.8412], ["O", 0.1599, 0.9671, 0.9155], ["O", 0.9159, 0.6951, 0.7348], ["O", 0.0142, 0.0129, 0.9649], ["O", 0.657, 0.8197, 0.6347], ["O", 0.6512, 0.3258, 0.9635], ["Ta", 0.8679, 0.0199, 0.8849], ["Mg", 0.6787, 0.1788, 0.6542], ["Mg", 0.8317, 0.4983, 0.657], ["O", 0.0035, 0.1617, 0.685], ["O", 0.531, 0.6974, 0.9133], ["Mg", 0.152, 0.1864, 0.9427], ["O", 0.1401, 0.3356, 0.9641], ["O", 0.3194, 0.3236, 0.6783], ["O", 0.0149, 0.49, 0.7435], ["O", 0.0049, 0.6572, 0.683], ["O", 0.6329, 0.4662, 0.8042], ["O", 0.1681, 0.9328, 0.7713], ["Mg", 0.6482, 0.1602, 0.8929], ["O", 0.6495, 0.2975, 0.8565], ["Ta", 0.0203, 0.5042, 0.7844], ["Ta", 0.6937, 0.6859, 0.6621], ["Mg", 0.5549, 0.3799, 0.7606], ["O", 0.3183, 0.6523, 0.8613], ["Ta", 0.5105, 0.8485, 0.9357], ["O", 0.7394, 0.8659, 0.8624], ["O", 0.3399, 0.8228, 0.9194], ["O", 0.0064, 0.5113, 0.6342], ["O", 0.1657, 0.5061, 0.6816], ["O", 0.3512, 0.6837, 0.9647], ["O", 0.8313, 0.8008, 0.7956], ["O", 0.7767, 0.6197, 0.8548], ["O", 0.324, 0.6595, 0.6347], ["Mg", 0.5321, 0.7384, 0.8692], ["Mg", 0.0046, 0.8366, 0.7019], ["O", 0.0246, 0.0224, 0.6335], ["Ta", 0.9473, 0.3206, 0.9366], ["Mg", 0.9981, 0.8545, 0.9425], ["Mg", 0.9815, 0.3193, 0.6641], ["O", 0.6499, 0.8207, 0.9639], ["O", 0.6778, 0.8709, 0.7351], ["Mg", 0.3306, 0.4958, 0.659], ["O", 0.8294, 0.6867, 0.9634], ["O", 0.8317, 0.187, 0.9657], ["Mg", 0.1578, 0.1956, 0.8351], ["O", 0.1321, 0.2954, 0.7409], ["O", 0.8203, 0.1502, 0.8672], ["Ta", 0.5369, 0.6864, 0.7274], ["O", 0.4904, 0.033, 0.7375], ["O", 0.5246, 0.5135, 0.9625], ["O", 0.9787, 0.6561, 0.7911], ["O", 0.6833, 0.337, 0.7358], ["Ta", 0.2762, 0.1188, 0.8908], ["O", 0.1566, 0.8217, 0.9634], ["O", 0.5346, 0.6521, 0.8303], ["Ta", 0.6176, 0.1661, 0.7125], ["Mg", 0.3303, 0.9917, 0.9422], ["Ta", 0.1505, 0.1532, 0.6649], ["Mg", 0.4996, 0.3383, 0.6608], ["Ta", 0.9714, 0.8061, 0.7684], ["O", 0.1794, 0.8236, 0.634], ["Mg", 0.5253, 0.8633, 0.6641], ["O", 0.6646, 0.3394, 0.6336], ["O", 0.662, 0.5119, 0.9126], ["O", 0.8408, 0.1868, 0.6337], ["Ta", 0.6767, 0.6669, 0.9338], ["O", 0.8221, 0.6657, 0.6331], ["O", 0.9942, 0.9745, 0.7385], ["Mg", 0.8351, 0.0001, 0.7085], ["O", 0.1614, 0.3279, 0.6347], ["O", 0.3669, 0.352, 0.8252], ["O", 0.2986, 0.2796, 0.9094], ["O", 0.8289, 0.831, 0.6853], ["Mg", 0.1752, 0.479, 0.7254], ["O", 0.5213, 0.6763, 0.6832], ["O", 0.355, 0.6448, 0.7368], ["Mg", 0.334, 0.0028, 0.6605], ["O", 0.9776, 0.1785, 0.9178], ["O", 0.3305, 0.8275, 0.6801], ["Ta", 0.169, 0.6733, 0.6636]]}, "structure_after_r2scan": {"lattice_angstrom": [[9.228, 5.328, 0.0], [-9.228, 5.328, 0.0], [0.0, 0.0, 45.795]], "sites_fractional": [["Si", 0.0012, 0.4999, 0.598], ["Si", 0.1674, 0.8304, 0.5985], ["Si", 0.0033, 0.0024, 0.5987], ["Si", 0.1645, 0.33, 0.5987], ["Si", 0.3319, 0.6646, 0.5986], ["Si", 0.3317, 0.1648, 0.5987], ["Si", 0.5006, 0.5004, 0.5984], ["Si", 0.6661, 0.8317, 0.5987], ["Si", 0.5004, 0.9989, 0.5988], ["Si", 0.6653, 0.3328, 0.598], ["Si", 0.833, 0.667, 0.5972], ["Si", 0.8352, 0.1685, 0.5987], ["C", 0.167, 0.6653, 0.5844], ["C", 0.3334, 0.9988, 0.5853], ["C", 0.1679, 0.1671, 0.5843], ["C", 0.3327, 0.4986, 0.5854], ["C", 0.4994, 0.8319, 0.5853], ["C", 0.4987, 0.3327, 0.585], ["C", 0.6664, 0.6665, 0.5844], ["C", 0.8334, 0.9993, 0.5857], ["C", 0.6662, 0.1659, 0.5848], ["C", 0.8338, 0.4997, 0.5848], ["C", 0.0014, 0.8335, 0.5853], ["C", 0.0011, 0.3339, 0.5845], ["Si", 0.1668, 0.6663, 0.5434], ["Si", 0.3333, 0.9998, 0.5437], ["Si", 0.167, 0.167, 0.5434], ["Si", 0.333, 0.4995, 0.5437], ["Si", 0.4998, 0.8331, 0.5437], ["Si", 0.4993, 0.333, 0.5436], ["Si", 0.6664, 0.6666, 0.5433], ["Si", 0.8332, 0.9998, 0.5439], ["Si", 0.6664, 0.1663, 0.5436], ["Si", 0.8335, 0.4997, 0.5434], ["Si", 0.0004, 0.8335, 0.5437], ["Si", 0.0003, 0.3335, 0.5435], ["C", 0.1667, 0.5, 0.5298], ["C", 0.3333, 0.8333, 0.5298], ["C", 0.1667, 1.0, 0.5298], ["C", 0.3333, 0.3333, 0.5298], ["C", 0.5, 0.6667, 0.5298], ["C", 0.5, 0.1667, 0.5298], ["C", 0.6667, 0.5, 0.5298], ["C", 0.8333, 0.8333, 0.5298], ["C", 0.6667, 1.0, 0.5298], ["C", 0.8333, 0.3333, 0.5298], ["C", 0.0, 0.6667, 0.5298], ["C", 0.0, 0.1667, 0.5298], ["Si", 0.1667, 0.5, 0.4884], ["Si", 0.3333, 0.8333, 0.4884], ["Si", 0.1667, 1.0, 0.4884], ["Si", 0.3333, 0.3333, 0.4884], ["Si", 0.5, 0.6667, 0.4884], ["Si", 0.5, 0.1667, 0.4884], ["Si", 0.6667, 0.5, 0.4884], ["Si", 0.8333, 0.8333, 0.4884], ["Si", 0.6667, 1.0, 0.4884], ["Si", 0.8333, 0.3333, 0.4884], ["Si", 0.0, 0.6667, 0.4884], ["Si", 0.0, 0.1667, 0.4884], ["C", 0.1667, 0.6667, 0.4747], ["C", 0.3333, 0.0, 0.4747], ["C", 0.1667, 0.1667, 0.4747], ["C", 0.3333, 0.5, 0.4747], ["C", 0.5, 0.8333, 0.4747], ["C", 0.5, 0.3333, 0.4747], ["C", 0.6667, 0.6667, 0.4747], ["C", 0.8333, 0.0, 0.4747], ["C", 0.6667, 0.1667, 0.4747], ["C", 0.8333, 0.5, 0.4747], ["C", 0.0, 0.8333, 0.4747], ["C", 0.0, 0.3333, 0.4747], ["Si", 0.1667, 0.6667, 0.4335], ["Si", 0.3333, 0.0, 0.4335], ["Si", 0.1667, 0.1667, 0.4335], ["Si", 0.3333, 0.5, 0.4335], ["Si", 0.5, 0.8333, 0.4335], ["Si", 0.5, 0.3333, 0.4335], ["Si", 0.6667, 0.6667, 0.4335], ["Si", 0.8333, 0.0, 0.4335], ["Si", 0.6667, 0.1667, 0.4335], ["Si", 0.8333, 0.5, 0.4335], ["Si", 0.0, 0.8333, 0.4335], ["Si", 0.0, 0.3333, 0.4335], ["C", 1.0, 0.5, 0.4198], ["C", 0.1667, 0.8333, 0.4198], ["C", 0.0, 0.0, 0.4198], ["C", 0.1667, 0.3333, 0.4198], ["C", 0.3333, 0.6667, 0.4198], ["C", 0.3333, 0.1667, 0.4198], ["C", 0.5, 0.5, 0.4198], ["C", 0.6667, 0.8333, 0.4198], ["C", 0.5, 1.0, 0.4198], ["C", 0.6667, 0.3333, 0.4198], ["C", 0.8333, 0.6667, 0.4198], ["C", 0.8333, 0.1667, 0.4198], ["Si", 1.0, 0.5, 0.3785], ["Si", 0.1667, 0.8333, 0.3785], ["Si", 0.0, 0.0, 0.3785], ["Si", 0.1667, 0.3333, 0.3785], ["Si", 0.3333, 0.6667, 0.3785], ["Si", 0.3333, 0.1667, 0.3785], ["Si", 0.5, 0.5, 0.3785], ["Si", 0.6667, 0.8333, 0.3785], ["Si", 0.5, 1.0, 0.3785], ["Si", 0.6667, 0.3333, 0.3785], ["Si", 0.8333, 0.6667, 0.3785], ["Si", 0.8333, 0.1667, 0.3785], ["C", 0.1667, 0.6667, 0.3647], ["C", 0.3333, 0.0, 0.3647], ["C", 0.1667, 0.1667, 0.3647], ["C", 0.3333, 0.5, 0.3647], ["C", 0.5, 0.8333, 0.3647], ["C", 0.5, 0.3333, 0.3647], ["C", 0.6667, 0.6667, 0.3647], ["C", 0.8333, 0.0, 0.3647], ["C", 0.6667, 0.1667, 0.3647], ["C", 0.8333, 0.5, 0.3647], ["C", 0.0, 0.8333, 0.3647], ["C", 0.0, 0.3333, 0.3647], ["H", 0.1667, 0.6667, 0.3413], ["H", 0.3333, 0.0, 0.3413], ["H", 0.1667, 0.1667, 0.3413], ["H", 0.3333, 0.5, 0.3413], ["H", 0.5, 0.8333, 0.3413], ["H", 0.5, 0.3333, 0.3413], ["H", 0.6667, 0.6667, 0.3413], ["H", 0.8333, 0.0, 0.3413], ["H", 0.6667, 0.1667, 0.3413], ["H", 0.8333, 0.5, 0.3413], ["H", 0.0, 0.8333, 0.3413], ["H", 0.0, 0.3333, 0.3413], ["Si", 0.9981, 0.4976, 0.0002], ["Si", 0.1633, 0.8299, 0.9999], ["Si", 0.0021, 0.0029, 0.0003], ["Si", 0.1619, 0.3341, 0.9997], ["Si", 0.3373, 0.6679, 0.0004], ["Si", 0.3334, 0.1687, 0.9996], ["Si", 0.5031, 0.5013, 0.9991], ["Si", 0.6652, 0.8326, 0.0003], ["Si", 0.5018, 0.9996, 0.0006], ["Si", 0.6634, 0.3312, 0.9982], ["Si", 0.8322, 0.6686, 0.9998], ["Si", 0.8315, 0.1682, 0.0012], ["C", 0.1669, 0.6652, 0.0132], ["C", 0.3324, 0.9992, 0.0126], ["C", 0.1676, 0.1697, 0.0137], ["C", 0.334, 0.4993, 0.0125], ["C", 0.5012, 0.8341, 0.0144], ["C", 0.4993, 0.3341, 0.0134], ["C", 0.6665, 0.6674, 0.0137], ["C", 0.8326, 0.0001, 0.0131], ["C", 0.665, 0.1665, 0.0139], ["C", 0.8323, 0.5007, 0.0124], ["C", 0.9994, 0.8334, 0.0137], ["C", 0.9981, 0.3337, 0.0147], ["Si", 0.1665, 0.6662, 0.0548], ["Si", 0.3331, 0.9999, 0.0546], ["Si", 0.1672, 0.1677, 0.0548], ["Si", 0.3335, 0.4993, 0.0544], ["Si", 0.5004, 0.8335, 0.0553], ["Si", 0.4997, 0.3336, 0.0545], ["Si", 0.6665, 0.6665, 0.0549], ["Si", 0.8329, 0.9998, 0.0548], ["Si", 0.6661, 0.1667, 0.0549], ["Si", 0.8329, 0.5, 0.0543], ["Si", 0.9998, 0.8331, 0.0549], ["Si", 0.9997, 0.3335, 0.0553], ["C", 0.1667, 0.5, 0.0686], ["C", 0.3333, 0.8333, 0.0686], ["C", 0.1667, 1.0, 0.0686], ["C", 0.3333, 0.3333, 0.0686], ["C", 0.5, 0.6667, 0.0686], ["C", 0.5, 0.1667, 0.0686], ["C", 0.6667, 0.5, 0.0686], ["C", 0.8333, 0.8333, 0.0686], ["C", 0.6667, 1.0, 0.0686], ["C", 0.8333, 0.3333, 0.0686], ["C", 0.0, 0.6667, 0.0686], ["C", 0.0, 0.1667, 0.0686], ["Si", 0.1667, 0.5, 0.11], ["Si", 0.3333, 0.8333, 0.11], ["Si", 0.1667, 1.0, 0.11], ["Si", 0.3333, 0.3333, 0.11], ["Si", 0.5, 0.6667, 0.11], ["Si", 0.5, 0.1667, 0.11], ["Si", 0.6667, 0.5, 0.11], ["Si", 0.8333, 0.8333, 0.11], ["Si", 0.6667, 1.0, 0.11], ["Si", 0.8333, 0.3333, 0.11], ["Si", 0.0, 0.6667, 0.11], ["Si", 0.0, 0.1667, 0.11], ["C", 0.1667, 0.6667, 0.1237], ["C", 0.3333, 0.0, 0.1237], ["C", 0.1667, 0.1667, 0.1237], ["C", 0.3333, 0.5, 0.1237], ["C", 0.5, 0.8333, 0.1237], ["C", 0.5, 0.3333, 0.1237], ["C", 0.6667, 0.6667, 0.1237], ["C", 0.8333, 0.0, 0.1237], ["C", 0.6667, 0.1667, 0.1237], ["C", 0.8333, 0.5, 0.1237], ["C", 0.0, 0.8333, 0.1237], ["C", 0.0, 0.3333, 0.1237], ["Si", 0.1667, 0.6667, 0.165], ["Si", 0.3333, 0.0, 0.165], ["Si", 0.1667, 0.1667, 0.165], ["Si", 0.3333, 0.5, 0.165], ["Si", 0.5, 0.8333, 0.165], ["Si", 0.5, 0.3333, 0.165], ["Si", 0.6667, 0.6667, 0.165], ["Si", 0.8333, 0.0, 0.165], ["Si", 0.6667, 0.1667, 0.165], ["Si", 0.8333, 0.5, 0.165], ["Si", 0.0, 0.8333, 0.165], ["Si", 0.0, 0.3333, 0.165], ["C", 1.0, 0.5, 0.1786], ["C", 0.1667, 0.8333, 0.1786], ["C", 0.0, 0.0, 0.1786], ["C", 0.1667, 0.3333, 0.1786], ["C", 0.3333, 0.6667, 0.1786], ["C", 0.3333, 0.1667, 0.1786], ["C", 0.5, 0.5, 0.1786], ["C", 0.6667, 0.8333, 0.1786], ["C", 0.5, 1.0, 0.1786], ["C", 0.6667, 0.3333, 0.1786], ["C", 0.8333, 0.6667, 0.1786], ["C", 0.8333, 0.1667, 0.1786], ["Si", 1.0, 0.5, 0.2199], ["Si", 0.1667, 0.8333, 0.2199], ["Si", 0.0, 0.0, 0.2199], ["Si", 0.1667, 0.3333, 0.2199], ["Si", 0.3333, 0.6667, 0.2199], ["Si", 0.3333, 0.1667, 0.2199], ["Si", 0.5, 0.5, 0.2199], ["Si", 0.6667, 0.8333, 0.2199], ["Si", 0.5, 1.0, 0.2199], ["Si", 0.6667, 0.3333, 0.2199], ["Si", 0.8333, 0.6667, 0.2199], ["Si", 0.8333, 0.1667, 0.2199], ["C", 0.1667, 0.6667, 0.2337], ["C", 0.3333, 0.0, 0.2337], ["C", 0.1667, 0.1667, 0.2337], ["C", 0.3333, 0.5, 0.2337], ["C", 0.5, 0.8333, 0.2337], ["C", 0.5, 0.3333, 0.2337], ["C", 0.6667, 0.6667, 0.2337], ["C", 0.8333, 0.0, 0.2337], ["C", 0.6667, 0.1667, 0.2337], ["C", 0.8333, 0.5, 0.2337], ["C", 0.0, 0.8333, 0.2337], ["C", 0.0, 0.3333, 0.2337], ["H", 0.1667, 0.6667, 0.2571], ["H", 0.3333, 0.0, 0.2571], ["H", 0.1667, 0.1667, 0.2571], ["H", 0.3333, 0.5, 0.2571], ["H", 0.5, 0.8333, 0.2571], ["H", 0.5, 0.3333, 0.2571], ["H", 0.6667, 0.6667, 0.2571], ["H", 0.8333, 0.0, 0.2571], ["H", 0.6667, 0.1667, 0.2571], ["H", 0.8333, 0.5, 0.2571], ["H", 0.0, 0.8333, 0.2571], ["H", 0.0, 0.3333, 0.2571], ["Ta", 0.7397, 0.6891, 0.8345], ["O", 0.6287, 0.9666, 0.9058], ["O", 0.332, 0.1673, 0.9634], ["O", 0.5046, 0.5064, 0.6347], ["Mg", 0.3817, 0.0494, 0.7682], ["Mg", 0.3496, 0.5144, 0.8229], ["O", 0.1891, 0.3741, 0.8532], ["O", 0.4993, 0.9855, 0.9642], ["Ta", 0.5252, 0.3046, 0.8269], ["O", 0.5753, 0.5482, 0.746], ["O", 0.1278, 0.4875, 0.9146], ["O", 0.5252, 0.2048, 0.7948], ["O", 0.0969, 0.1333, 0.7966], ["O", 0.504, 0.1674, 0.682], ["Mg", 0.7974, 0.4732, 0.8835], ["O", 0.0694, 0.0712, 0.8697], ["O", 0.8932, 0.3312, 0.8017], ["O", 0.6723, 0.5136, 0.6794], ["O", 0.3297, 0.161, 0.6349], ["Mg", 0.1795, 0.6535, 0.9437], ["O", 0.8229, 0.3253, 0.9119], ["O", 0.0059, 0.4912, 0.9638], ["O", 0.673, 0.0374, 0.6893], ["O", 0.3455, 0.2022, 0.7524], ["Ta", 0.1582, 0.5064, 0.8732], ["O", 0.2117, 0.5375, 0.7994], ["O", 0.8199, 0.3345, 0.6847], ["Mg", 0.8733, 0.4902, 0.7191], ["O", 0.5043, 0.9991, 0.635], ["Mg", 0.5098, 0.3297, 0.9392], ["Ta", 0.1474, 0.1399, 0.7584], ["O", 0.8323, 0.8375, 0.9156], ["O", 0.1661, 0.0009, 0.6839], ["O", 0.9812, 0.4818, 0.861], ["O", 0.3499, 0.1586, 0.8514], ["O", 0.4582, 0.139, 0.9086], ["Mg", 0.8415, 0.2928, 0.8414], ["O", 0.1634, 0.9774, 0.9163], ["O", 0.9221, 0.6858, 0.7375], ["O", 0.0152, 0.0092, 0.9653], ["O", 0.6559, 0.8154, 0.6349], ["O", 0.6518, 0.323, 0.9637], ["Ta", 0.8861, 0.0183, 0.8848], ["Mg", 0.6767, 0.1729, 0.6541], ["Mg", 0.8296, 0.4923, 0.6575], ["O", 0.0007, 0.1557, 0.6853], ["O", 0.5268, 0.6892, 0.9146], ["Mg", 0.1579, 0.1792, 0.9433], ["O", 0.1398, 0.328, 0.9641], ["O", 0.3165, 0.3189, 0.6786], ["O", 0.0216, 0.4799, 0.744], ["O", 0.0031, 0.6513, 0.684], ["O", 0.6701, 0.4957, 0.8167], ["O", 0.1757, 0.9296, 0.7746], ["Mg", 0.6491, 0.156, 0.8929], ["O", 0.6601, 0.2912, 0.8578], ["Ta", 0.0355, 0.4951, 0.7848], ["Ta", 0.6923, 0.6804, 0.662], ["Mg", 0.5453, 0.363, 0.7577], ["O", 0.3234, 0.6747, 0.8638], ["Ta", 0.5061, 0.8438, 0.9359], ["O", 0.7558, 0.8591, 0.8598], ["O", 0.3344, 0.8186, 0.9204], ["O", 0.0052, 0.508, 0.6344], ["O", 0.1653, 0.5017, 0.6815], ["O", 0.3496, 0.68, 0.9648], ["O", 0.8494, 0.7951, 0.8007], ["O", 0.8306, 0.6475, 0.8628], ["O", 0.3248, 0.6582, 0.635], ["Mg", 0.5362, 0.7562, 0.8721], ["Mg", 0.0019, 0.8294, 0.7043], ["O", 0.0223, 0.0181, 0.6338], ["Ta", 0.9559, 0.3158, 0.9368], ["Mg", 0.9986, 0.8535, 0.9421], ["Mg", 0.9817, 0.3148, 0.6633], ["O", 0.6486, 0.8201, 0.9639], ["O", 0.676, 0.8627, 0.7357], ["Mg", 0.3295, 0.4914, 0.6584], ["O", 0.8299, 0.6872, 0.9634], ["O", 0.8344, 0.1838, 0.9655], ["Mg", 0.1857, 0.2012, 0.8338], ["O", 0.1273, 0.2826, 0.7418], ["O", 0.832, 0.1405, 0.867], ["Ta", 0.5379, 0.6777, 0.7274], ["O", 0.4932, 0.0299, 0.7381], ["O", 0.5267, 0.5123, 0.9629], ["O", 0.9992, 0.649, 0.7922], ["O", 0.6859, 0.3317, 0.7353], ["Ta", 0.289, 0.1272, 0.8913], ["O", 0.155, 0.8192, 0.9636], ["O", 0.5412, 0.6344, 0.84], ["Ta", 0.6176, 0.1601, 0.7123], ["Mg", 0.3289, 0.9894, 0.9426], ["Ta", 0.1482, 0.1473, 0.6652], ["Mg", 0.4969, 0.3329, 0.6606], ["Ta", 0.9801, 0.7956, 0.7716], ["O", 0.1775, 0.8199, 0.6343], ["Mg", 0.519, 0.8541, 0.6631], ["O", 0.6634, 0.3349, 0.6338], ["O", 0.6655, 0.5091, 0.9133], ["O", 0.839, 0.183, 0.6337], ["Ta", 0.6756, 0.6625, 0.9339], ["O", 0.822, 0.662, 0.6334], ["O", 0.9958, 0.9605, 0.7403], ["Mg", 0.8285, 0.9924, 0.7076], ["O", 0.1598, 0.3241, 0.6348], ["O", 0.3826, 0.3518, 0.8159], ["O", 0.3106, 0.2845, 0.9109], ["O", 0.8257, 0.8217, 0.6865], ["Mg", 0.1771, 0.4655, 0.7247], ["O", 0.5195, 0.67, 0.6833], ["O", 0.3558, 0.6329, 0.7371], ["Mg", 0.3314, 0.9978, 0.6605], ["O", 0.9804, 0.1671, 0.9176], ["O", 0.3269, 0.8223, 0.6805], ["Ta", 0.1661, 0.6684, 0.6639]]}, "definitions": "The barrier for holes is the channel's valence edge less the insulator's, and that for electrons is the insulator's conduction edge less the channel's. By our own rule, the glass's valence edge passes over one filled level for every 20 anions, which in oxides usually puts it 0.2 to 0.7 eV under the highest, and with nitrogen can put it further. Its conduction edge passes over up to as many empty levels that are spread over fewer than ten atoms.", "run_times": ["r²SCAN and HSE06 on the channel's crystal (8 atoms): 8 s on 16 vCPUs (Intel Xeon).", "melt, quench and vibrations of the glass with PET-MAD, 6 runs (117 atoms): 2,294 to 2,632 s each on 4 vCPUs (AMD EPYC).", "r²SCAN relaxation of the glass in the DFT code, 6 runs (117 atoms): 145 to 915 s each on 16 vCPUs (AMD EPYC, Intel Xeon).", "levels of the glass in the DFT code, once with HSE06 and twice with dielectric-dependent PBE0, 6 runs (117 atoms): 263 to 670 s each on 16 vCPUs (AMD EPYC, Intel Xeon).", "melt and quench of the insulator on the channel with PET-MAD, 10 runs (284 atoms): 1,357 to 2,039 s each on 16 vCPUs (AMD EPYC).", "r²SCAN relaxation of the stack in the DFT code, 10 runs (380 atoms): 236 to 655 s each on 16 vCPUs (Intel Xeon)."]}